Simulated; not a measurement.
{"material": "amorphous SiO₂/largely crystalline HfO₂ with an oxide layer of 75% Nb and 25% Dy", "family": "dipole layers between amorphous silica and largely crystalline hafnia", "design": {"dopant": "Dy", "codopant": "Nb", "share": 75}, "added_cations_1e14_per_cm2": {"Dy": 1.81, "Nb": 5.44}, "method": "Learned potentials made this structure. NEP89 quenched the two films, and PET-MAD relaxed them, and then, with every mass set to 25 u, melted the middle of the stack at 5000 K, held it at 3200 K for 4.5 ps, cooled it to 1400 K in 9 ps and then to 100 K, and relaxed it. r²SCAN in our DFT code at 500 eV (PAW, Γ point, dipole correction) then relaxed it for up to 12 steps, towards 0.12 eV/Å. Atoms tagged 0 stayed where the potentials put them, and those tagged 2 moved as one body. The undoped stacks' and crystalline oxides' values were calculated beforehand in our DFT code, with the same PAW files. A threshold shift is the vacuum step of a blank, which is the same stack with a layer of HfO₂, less this stack's. The learned potential is poor for open 4f shells, so it melted Y in place of Dy, and only the DFT relaxation tells the two apart. There Dy is trivalent, with its 4f electrons held in the core, so their levels are left out of the gap.", "check_against_measurements": "This method missed its check: for six elements, differences between mean shifts were 0.32 V off, where 0.25 was allowed and predicting no change gives 0.44. That supports a large change's direction, and not its size. The other quantities are unchecked. Measured with Dy alone, in other stacks: about −0.25 V from a 1 nm cap, of which an unknown share reached the interface (Van Elshocht et al., Journal of Vacuum Science and Technology B 27, 209, 2009). No measured shift was compared for Nb.", "limits": "There is no silicon channel, gate metal or fixed charge, and the layer was put at the interface by hand. The potentials have no explicit long-range electrostatics. PET-MAD's energies favour large dipoles more than r²SCAN's do, so it probably exaggerates differences between layers. The slab's free faces can set its gap. The melt's height is fixed by an assumed volume for each oxide, which the added thickness mostly repeats.", "note": "This is one small glass. Its step scatters from glass to glass by 0.6 to 1.2 V, depending on the layer, so only the mean of many is a prediction. A state's shares are as our DFT code divides it among the atoms, and another division would give other shares.", "caution": "Some of these results are doubtful; see the notes after them.", "zero_of_the_shifts": "The blank only adds HfO₂ to HfO₂, which should shift nothing, yet its vacuum step lies 0.26 ± 0.05 V from that of the stack with no layer, for an unknown cause. So the zero of these shifts is unsure by about that much, and those from the blank were mostly more negative than the measured ones. This layer's mean shift is negative from the blank and positive from the stack with no layer, so the calculation doesn't show which way it moves a threshold.", "threshold_shift_of_all_cells_V": {"mean": -0.151, "standard_error": 0.07, "cells": 128, "mean_from_the_stack_with_no_layer": 0.113}, "r2SCAN": {"vacuum_step_hafnia_less_silica_eV": -2.191, "slab_gap_eV": 2.555, "highest_filled_state_shares": {"O": 0.95, "Si": 0.04, "Hf": 0.0, "Dy": 0.01, "Nb": 0.0}, "lowest_empty_state_shares": {"O": 0.31, "Si": 0.0, "Hf": 0.01, "Dy": 0.0, "Nb": 0.67}, "threshold_shift_V": 1.02, "largest_force_left_eV_per_angstrom": 0.069, "dopants": {"Dy": {"effective_coordination_number": 4.76, "oxygen_bond_angstrom": 2.238, "share_of_its_oxygens_on_Si": 0.27, "share_of_its_oxygens_on_Hf": 0.18}, "Nb": {"effective_coordination_number": 4.16, "oxygen_bond_angstrom": 1.909, "share_of_its_oxygens_on_Si": 0.0, "share_of_its_oxygens_on_Hf": 0.43}}, "Si_O_Si_bridges": 47, "oxygens_on_one_Si": 2, "O_O_bonds": 0}, "structure_from_the_learned_potentials": {"cell_angstrom": [10.5, 10.5, 30.0], "elements": "O O O O O Si Si O O O O O O O Si O O Si O O O Si Si Si Si O O Si O O O Si O Si O O O O O O O Si O O O Si O Si O O Si Si O O Si O Si O O Si Si O O O Si O Si O O Si O Si Hf Hf Hf Hf Hf O O O O Hf O O Hf O Hf Hf Hf O O O O Hf O Hf O O O O O O O O O O O O O O O Hf Hf O Hf O Hf O O O Hf O Hf O O O O Hf O Hf O Hf Hf Hf O O O O O O O O O Hf Dy O O O Nb O O Nb Nb O O O O O Nb O Dy O O Nb O O O O O Nb", "tags": "11101111001111100001111010001011000001101101100001000001001011000110000121212121212221212211122211122221221121121221221211112211111121221221221111111111111111111111111111", "positions_angstrom": [[5.558, 9.921, 17.295], [3.002, 8.679, 12.76], [2.217, 4.577, 10.18], [6.349, 4.383, 5.918], [6.842, 8.999, 9.382], [3.098, 7.296, 11.866], [2.021, 4.468, 11.791], [4.662, 7.155, 11.486], [3.03, 7.819, 6.271], [0.044, 4.913, 8.649], [0.059, 0.215, 10.199], [8.193, 3.66, 12.221], [7.45, 10.156, 11.686], [6.164, 5.118, 11.648], [2.865, 10.202, 12.149], [4.617, 9.996, 6.439], [5.6, 1.878, 5.925], [1.66, 4.864, 8.705], [2.139, 3.711, 7.673], [2.467, 5.905, 12.455], [7.308, 7.564, 11.566], [6.715, 3.619, 11.553], [2.472, 8.864, 9.558], [7.954, 4.515, 6.183], [6.11, 6.597, 11.043], [3.749, 8.804, 8.62], [10.024, 2.492, 7.604], [2.183, 3.877, 6.052], [6.653, 3.005, 10.04], [4.959, 3.397, 7.998], [9.861, 9.589, 12.623], [9.648, 3.18, 11.649], [3.728, 3.622, 5.622], [8.817, 10.15, 6.319], [9.662, 0.844, 5.587], [1.021, 2.878, 5.457], [1.15, 9.013, 8.617], [5.691, 2.747, 12.487], [6.315, 6.457, 9.431], [2.187, 6.271, 8.11], [0.441, 4.099, 12.076], [4.218, 2.248, 11.95], [5.723, 0.973, 8.397], [9.248, 8.591, 10.041], [2.248, 7.574, 10.511], [6.803, 7.678, 8.47], [1.872, 5.429, 5.643], [10.202, 9.527, 9.101], [5.679, 7.827, 7.301], [2.857, 10.086, 10.533], [5.149, 3.364, 6.37], [10.038, 2.383, 5.976], [9.385, 9.998, 7.82], [8.171, 4.303, 7.798], [5.798, 0.552, 6.815], [4.262, 2.182, 10.317], [9.48, 3.697, 8.546], [8.848, 3.365, 5.436], [9.798, 1.698, 12.237], [4.233, 8.568, 7.106], [7.778, 8.929, 10.735], [9.406, 3.146, 10.047], [7.244, 10.468, 6.436], [8.555, 5.945, 5.666], [9.135, 7.288, 6.386], [3.026, 3.3, 12.33], [5.407, 2.368, 9.184], [8.223, 7.359, 7.744], [0.26, 7.228, 6.563], [1.817, 6.752, 6.599], [8.934, 8.699, 5.584], [0.031, 0.29, 11.843], [0.97, 1.354, 24.127], [5.292, 4.898, 20.444], [3.564, 3.104, 23.042], [0.088, 8.38, 20.453], [8.812, 6.604, 23.019], [3.851, 3.176, 20.749], [2.448, 4.853, 22.747], [9.338, 1.28, 18.796], [7.693, 4.855, 22.734], [2.596, 6.676, 19.239], [4.935, 3.108, 24.516], [7.377, 10.098, 24.552], [6.229, 1.352, 24.138], [1.151, 6.584, 20.655], [3.565, 6.606, 23.04], [7.825, 3.131, 19.245], [8.81, 10.104, 23.018], [2.121, 3.102, 24.563], [6.733, 8.319, 18.963], [8.069, 7.11, 17.091], [3.909, 8.313, 18.956], [6.23, 4.854, 24.136], [10.179, 3.104, 24.494], [0.974, 4.852, 24.129], [8.008, 2.859, 17.173], [4.063, 5.181, 18.78], [6.729, 4.845, 18.864], [4.974, 1.36, 22.557], [4.975, 8.354, 22.555], [7.378, 6.604, 24.55], [2.12, 6.604, 24.556], [4.142, 1.168, 18.968], [7.694, 8.353, 22.731], [10.221, 1.357, 22.537], [6.379, 3.144, 20.72], [9.125, 3.099, 20.817], [10.222, 8.358, 22.539], [9.112, 6.537, 20.842], [1.164, 3.139, 20.649], [6.231, 8.352, 24.134], [7.884, 6.592, 19.189], [7.378, 3.105, 24.552], [0.973, 8.355, 24.127], [3.092, 5.316, 16.014], [3.563, 10.107, 23.039], [4.934, 10.107, 24.511], [3.836, 10.082, 20.879], [2.119, 10.105, 24.56], [2.706, 3.106, 19.081], [3.817, 6.585, 20.901], [5.37, 1.311, 20.526], [6.599, 8.715, 14.938], [10.18, 6.605, 24.493], [4.934, 6.606, 24.515], [3.084, 0.217, 16.838], [5.239, 8.354, 20.459], [8.576, 1.291, 15.134], [2.658, 10.073, 19.096], [0.299, 6.789, 16.76], [0.066, 4.832, 20.404], [8.811, 3.105, 23.019], [0.136, 1.37, 20.427], [2.446, 1.356, 22.744], [10.222, 4.852, 22.541], [1.617, 1.409, 18.922], [2.449, 8.358, 22.746], [4.972, 4.859, 22.556], [9.145, 10.136, 20.857], [10.178, 10.11, 24.493], [7.693, 1.354, 22.741], [1.188, 10.118, 20.608], [7.873, 10.077, 19.228], [10.148, 4.736, 16.665], [6.8, 1.362, 19.004], [8.72, 4.223, 15.056], [4.019, 0.765, 12.583], [6.487, 8.36, 16.671], [6.383, 6.595, 20.678], [9.329, 8.479, 15.024], [9.631, 1.125, 16.761], [4.651, 1.078, 16.962], [6.397, 10.062, 20.726], [1.46, 8.36, 18.844], [9.286, 4.839, 18.769], [0.223, 10.129, 16.78], [5.959, 4.294, 15.607], [9.757, 8.324, 16.718], [5.786, 1.642, 15.554], [8.113, 9.944, 13.719], [1.506, 0.468, 12.506], [9.285, 8.336, 18.962], [7.371, 3.039, 15.439], [4.054, 3.053, 17.371], [0.218, 2.58, 16.648], [5.33, 6.845, 16.817], [1.525, 4.822, 18.763], [8.174, 9.836, 17.175], [4.599, 5.01, 16.786]]}, "structure_after_r2SCAN": {"cell_angstrom": [10.5, 10.5, 30.0], "elements": "O O O O O Si Si O O O O O O O Si O O Si O O O Si Si Si Si O O Si O O O Si O Si O O O O O O O Si O O O Si O Si O O Si Si O O Si O Si O O Si Si O O O Si O Si O O Si O Si Hf Hf Hf Hf Hf O O O O Hf O O Hf O Hf Hf Hf O O O O Hf O Hf O O O O O O O O O O O O O O O Hf Hf O Hf O Hf O O O Hf O Hf O O O O Hf O Hf O Hf Hf Hf O O O O O O O O O Hf Dy O O O Nb O O Nb Nb O O O O O Nb O Dy O O Nb O O O O O Nb", "tags": "11101111001111100001111010001011000001101101100001000001001011000110000121212121212221212211122211122221221121121221221211112211111121221221221111111111111111111111111111", "positions_angstrom": [[4.416, 9.734, 16.782], [3.058, 8.619, 12.761], [2.247, 4.574, 10.169], [6.349, 4.383, 5.918], [6.793, 9.047, 9.285], [3.103, 7.257, 11.852], [2.003, 4.473, 11.768], [4.646, 7.083, 11.442], [3.03, 7.819, 6.271], [0.044, 4.913, 8.649], [0.018, 0.127, 10.301], [8.229, 3.598, 12.158], [7.354, 10.379, 11.415], [6.292, 5.18, 11.729], [2.805, 10.125, 12.165], [4.617, 9.996, 6.439], [5.6, 1.878, 5.925], [1.66, 4.864, 8.705], [2.139, 3.711, 7.673], [2.472, 5.881, 12.457], [7.19, 7.806, 11.615], [6.738, 3.649, 11.582], [2.468, 8.852, 9.555], [7.954, 4.515, 6.183], [6.145, 6.646, 11.091], [3.749, 8.804, 8.62], [10.024, 2.492, 7.604], [2.183, 3.877, 6.052], [6.599, 3.033, 10.086], [4.959, 3.397, 7.998], [9.499, 9.674, 12.739], [9.684, 3.152, 11.603], [3.728, 3.622, 5.622], [8.817, 10.15, 6.319], [9.662, 0.844, 5.587], [1.021, 2.878, 5.457], [1.15, 9.013, 8.617], [5.644, 2.775, 12.561], [6.409, 6.486, 9.499], [2.187, 6.271, 8.11], [0.421, 4.153, 12.006], [4.15, 2.229, 11.934], [5.723, 0.973, 8.397], [9.188, 8.59, 10.005], [2.244, 7.562, 10.51], [6.803, 7.678, 8.47], [1.872, 5.429, 5.643], [10.202, 9.527, 9.101], [5.679, 7.827, 7.301], [2.799, 10.075, 10.549], [5.149, 3.364, 6.37], [10.038, 2.383, 5.976], [9.385, 9.998, 7.82], [8.171, 4.303, 7.798], [5.798, 0.552, 6.815], [4.255, 2.174, 10.32], [9.48, 3.697, 8.546], [8.848, 3.365, 5.436], [9.963, 1.742, 12.263], [4.233, 8.568, 7.106], [7.731, 9.068, 10.61], [9.42, 3.08, 10.014], [7.244, 10.468, 6.436], [8.555, 5.945, 5.666], [9.135, 7.288, 6.386], [2.976, 3.278, 12.327], [5.4, 2.368, 9.18], [8.223, 7.359, 7.744], [0.26, 7.228, 6.563], [1.817, 6.752, 6.599], [8.934, 8.699, 5.584], [-0.095, 0.211, 11.956], [-0.167, 1.192, 23.706], [4.138, 4.738, 20.016], [2.428, 2.942, 22.622], [-1.063, 8.24, 20.05], [7.676, 6.442, 22.598], [2.706, 3.021, 20.327], [1.311, 4.691, 22.326], [8.157, 1.138, 18.367], [6.556, 4.693, 22.314], [1.411, 6.526, 18.796], [3.798, 2.946, 24.095], [6.24, 9.937, 24.132], [5.092, 1.191, 23.718], [-0.006, 6.452, 20.234], [2.428, 6.444, 22.619], [6.666, 2.961, 18.784], [7.674, 9.942, 22.597], [0.985, 2.94, 24.143], [5.565, 8.151, 18.524], [7.013, 6.873, 16.71], [2.726, 8.17, 18.534], [5.093, 4.692, 23.715], [9.043, 2.942, 24.073], [-0.163, 4.69, 23.708], [6.885, 2.753, 16.699], [2.922, 5.074, 18.368], [5.56, 4.68, 18.436], [3.838, 1.198, 22.136], [3.838, 8.192, 22.135], [6.242, 6.442, 24.129], [0.983, 6.443, 24.135], [2.972, 0.995, 18.578], [6.557, 8.192, 22.311], [9.085, 1.196, 22.117], [5.237, 2.976, 20.279], [7.966, 2.918, 20.391], [9.086, 8.196, 22.118], [7.961, 6.373, 20.436], [0.006, 2.966, 20.275], [5.094, 8.19, 23.713], [6.722, 6.423, 18.786], [6.241, 2.943, 24.131], [-0.163, 8.193, 23.706], [1.945, 5.263, 15.65], [2.426, 9.945, 22.618], [3.797, 9.945, 24.09], [2.689, 9.917, 20.469], [0.982, 9.943, 24.139], [1.538, 2.947, 18.664], [2.653, 6.433, 20.474], [4.23, 1.154, 20.102], [5.697, 8.536, 14.491], [9.044, 6.443, 24.073], [3.797, 6.444, 24.095], [1.911, 0.043, 16.486], [4.074, 8.19, 20.019], [7.463, 1.139, 14.727], [1.484, 9.923, 18.678], [-0.796, 6.548, 16.581], [-1.074, 4.668, 19.996], [7.674, 2.943, 22.598], [-1.034, 1.226, 20.007], [1.31, 1.195, 22.323], [9.085, 4.691, 22.12], [0.428, 1.267, 18.5], [1.312, 8.196, 22.325], [3.836, 4.697, 22.136], [7.982, 9.992, 20.434], [9.041, 9.948, 24.072], [6.556, 1.192, 22.32], [0.032, 9.973, 20.203], [6.712, 9.91, 18.784], [8.702, 4.638, 16.23], [5.612, 1.192, 18.526], [7.365, 4.152, 14.572], [3.931, 0.751, 12.552], [5.434, 8.2, 16.207], [5.224, 6.435, 20.262], [8.421, 8.094, 14.714], [8.511, 1.082, 16.348], [3.483, 0.903, 16.6], [5.247, 9.9, 20.281], [0.26, 8.239, 18.402], [8.11, 4.659, 18.397], [-0.953, 10.039, 16.37], [4.736, 4.099, 15.192], [8.752, 8.131, 16.436], [4.595, 1.517, 15.208], [7.481, 9.693, 13.45], [1.389, 0.162, 12.639], [8.112, 8.182, 18.588], [6.124, 2.859, 14.913], [2.863, 2.907, 16.996], [-0.942, 2.553, 16.209], [4.271, 6.677, 16.377], [0.395, 4.655, 18.438], [7.05, 9.583, 16.75], [3.446, 4.89, 16.385]]}, "notes_on_the_results": {"known_limit": "Where our DFT code holds a lanthanide's 4f shell in the core, it uses pslibrary's PAW files with an added f projector. That projector was set by agreement with VASP, so a repeat in VASP isn't wholly independent. "}, "run_times": ["melt and quench of 2 cells with the learned potential PET-MAD, 64 runs (170 atoms): 2,602 to 6,623 s each on 4 vCPUs (AMD EPYC, Intel Xeon).", "r²SCAN relaxation in our DFT code, 128 runs (170 atoms): 112 to 731 s each on 16 vCPUs (AMD EPYC, Intel Xeon).", "HSE06 single point in our DFT code, 4 runs (170 atoms): 587 to 910 s each on 16 vCPUs (AMD EPYC, Intel Xeon)."]}